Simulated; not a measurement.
{"formula": "La4FeSb2S10", "space_group": "Pbcm", "property": "relaxed structure and formation energy", "method": {"name": "r²SCAN", "program": "dft", "known_error": "On compounds other than oxides and halides in our tests, it missed measured formation enthalpies by 0.06 eV per atom and volumes by 1.6% on average. Its competing phases and elements may have used any of our builds. Put on one zero, their energies agreed within 0.13 meV per atom in nine of ten, but about one magnetic run in fifty ended in another state."}, "notes": ["A learned potential took the relaxation's first steps, and DFT finished it. No distortion of lower symmetry was looked for, except any that an order of spins or orbitals brings, so the crystal may be unstable against one.", "The values with spin–orbit coupling rest on a further run, with no atom moved and the spins started along c. All the others leave it out.", "The hull is built from a list of measured and predicted phases of these elements, in the same method. Most of those were relaxed by a learned potential and then loosely by DFT, which in a few left the potential's cell as it was.", "In our tests the cohesive energies of 22 transition metals missed by 0.4 eV per atom on average, and a compound carries its elements' errors in proportion.", "A label such as La1 counts that element's sites, in the structure's order.", "Our list of phases has no other structure of this formula, so none was compared.", "r²SCAN can choose the wrong magnetic order, or give one to a crystal that really has none."], "caution": "Some of these results are doubtful; see the notes after them.", "values": {"formation_energy_eV_per_atom": -1.643, "energy_above_hull_meV_per_atom": 0, "cohesive_energy_eV_per_atom": 4.88, "band_gap_eV": 0.39, "gap_is_direct": true, "least_direct_gap_eV": 0.39, "density_g_per_cm3": 5.04, "volume_Å3_per_atom": 22.78, "magnetic_order": "antiferromagnetic", "kind_of_order_is_decided_in_this_method": true, "net_moment_μB_per_formula_unit": 0.0, "formation_energy_with_spin_orbit_eV_per_atom": -1.641, "band_gap_with_spin_orbit_eV": 0.39, "dimensions_of_bonding": 3, "is_polar": false, "nearest_neighbours_Å": {"Fe–S": 2.29, "Sb–S": 2.46, "La–S": 2.92}, "neighbours": {"La1 and La2": "10 S at 3.07 to 3.34 Å", "La3": "8 S at 2.92 to 3.09 Å and 3 Sb (1 at 3.49, 1 at 3.57 and 1 at 3.65 Å)", "La4": "8 S at 2.94 to 3.09 Å and 1 Sb at 3.45 Å", "Fe": "4 S at 2.29 Å [FeS₄ tetrahedron]", "Sb1": "6 S (3 at 2.46 to 2.53 and 3 at 2.99 to 3.26 Å) and 1 La at 3.49 Å [2 more S at 3.52 Å]", "Sb2": "4 S (2 at 2.47, 1 at 2.58 and 1 at 2.79 Å) and 1 La at 3.45 Å [SbS₄, all to one side, with angles of 80, 84, 103 and 153°]", "S1": "3 Sb (1 at 2.53, 1 at 2.79 and 1 at 2.99 Å) and 3 La (1 at 3.09 and 2 at 3.34 Å)", "S2": "1 Sb at 2.58 Å and 5 La at 2.97 to 3.34 Å", "S3": "1 Sb at 2.46 Å and 3 La (1 at 2.96, 1 at 3.11 and 1 at 3.20 Å)", "S4": "2 Sb at 2.47 and 3.26 Å and 3 La (1 at 2.99, 1 at 3.13 and 1 at 3.21 Å)", "S5 and S6": "1 Fe at 2.29 Å and 4 La at 2.92 to 3.24 Å"}, "shortest_distances_of_other_pairs_Å": {"La–Fe": 3.6, "Sb–Sb": 3.8, "Fe–Sb": 3.95}, "lowest_mixture_of_other_formulas": [{"formula": "La2S3", "space_group": "Pnma", "share_of_atoms": 0.498, "formation_energy_eV_per_atom": -2.517, "structure_is_from": "the Materials Project"}, {"formula": "LaSb3S6", "space_group": "P2_1/m", "share_of_atoms": 0.359, "formation_energy_eV_per_atom": -0.859, "structure_is_from": "OQMD"}, {"formula": "Fe4S5", "space_group": "P4/n", "share_of_atoms": 0.132, "formation_energy_eV_per_atom": -0.563, "structure_is_from": "Alexandria"}, {"formula": "Sb", "share_of_atoms": 0.01}], "energy_above_that_mixture_meV_per_atom": -6}, "measured": ["Measured at an unlisted temperature: a = 15.066 Å, b = 7.590 Å and c = 13.341 Å (Zhao et al., Inorganic Chemistry, 2009; COD 4303798). The relaxed volume is 1.6% larger. In the measured cell, the relaxed fractional coordinates put every atom within 0.04 Å of its measured place.", "Measured on La4FeSb2S10 (phase not stated): optical gap 1.0 eV.", "Measured: volume 22.43 Å³/atom (293 K, diffraction)."], "structure": {"cell": {"a": 15.109, "b": 7.679, "c": 13.352}, "sites": [["La", "4c", 0.1245, 0.25, 0], ["La", "4c", 0.6256, 0.25, 0], ["La", "4d", 0.1907, 0.618, 0.25], ["La", "4d", 0.4376, 0.3773, 0.25], ["Fe", "4c", 0.3767, 0.25, 0], ["Sb", "4d", 0.0366, 0.9566, 0.25], ["Sb", "4d", 0.2841, 0.0455, 0.25], ["S", "4d", 0.1265, 0.2354, 0.25], ["S", "4d", 0.3739, 0.7598, 0.25], ["S", "8e", 0.0441, 0.5744, 0.1049], ["S", "8e", 0.2088, 0.588, 0.605], ["S", "8e", 0.2914, 0.0768, 0.6012], ["S", "8e", 0.4639, 0.0884, 0.1045]], "relaxed_in": "r²SCAN", "before_relaxation": {"source": "a measured one from the Crystallography Open Database", "space_group": "Pbcm", "cell": {"a": 15.066, "b": 7.59, "c": 13.341}, "sites": [["La", "4c", 0.1226, 0.25, 0], ["La", "4c", 0.627, 0.25, 0], ["La", "4d", 0.1897, 0.6206, 0.25], ["La", "4d", 0.4372, 0.377, 0.25], ["Fe", "4c", 0.3756, 0.25, 0], ["Sb", "4d", 0.0354, 0.9549, 0.25], ["Sb", "4d", 0.2842, 0.0488, 0.25], ["S", "4d", 0.125, 0.2397, 0.25], ["S", "4d", 0.3734, 0.7597, 0.25], ["S", "8e", 0.0436, 0.5775, 0.1047], ["S", "8e", 0.2082, 0.5843, 0.6052], ["S", "8e", 0.2897, 0.0763, 0.6024], ["S", "8e", 0.4647, 0.0863, 0.1049]]}}, "notes_on_the_results": {"notes": ["Through its 8 to 10 S, each La shares faces with 2 to 7 La and 0 to 2 Sb, edges with 0 to 4 La, 0 to 3 Fe and 0 to 4 Sb, and corners with 4 to 8 La, 0 to 2 Fe and 0 to 2 Sb. Through its 4 S, Fe shares edges with 6 La, and corners with 4 La. Through its 6 S, Sb1 shares faces with 3 La and 1 Sb, edges with 3 La, and corners with 3 La and 3 Sb (Sb–S–Sb 92 to 177°). Through its 4 S, Sb2 shares faces with 1 La and 1 Sb, edges with 4 La, and corners with 3 La and 1 Sb (Sb–S–Sb 177°).", "The formation energy is relative to double hcp La, ferromagnetic bcc Fe, rhombohedral Sb and orthorhombic S₈.", "The relaxed crystal is itself among the listed phases, one from the Materials Project, and the Materials Project or the COD lists a sample in its space group.", "The band gap is direct, at Γ.", "Spin–orbit coupling changes the gap by at most a third, and on average narrows the direct gaps by under a third of the least one, so the bands are taken not to be inverted by it. Its band edges weren't searched for again with spin–orbit coupling, so its gap with that may be too wide.", "Without a U, the gap in r²SCAN of a compound with moments on an open d shell can be several times too narrow."]}, "run_times": {"relaxation_and_ground_state": ["The learned potential PET-OMat, first guess at the structure, which DFT may not use (68 atoms): 11 s on 4 vCPUs (AMD EPYC).", "r²SCAN single point, 21 runs: from 40 s (68 atoms, 16 k-points, light settings) to 4.9 min (68 atoms, 45 k-points, spin-polarised) on 16 vCPUs (AMD EPYC), summing to 44 min.", "r²SCAN relaxation (68 atoms, 45 k-points, spin-polarised, 9 steps): 7.6 min on 16 vCPUs (Intel Xeon).", "r²SCAN single point with band energies, 3 runs (68 atoms, spin-polarised): from 2.4 min (8 k-points, bands at 11 k-points) to 8.0 min (45 k-points, bands at 40 k-points) on 16 vCPUs (AMD EPYC), summing to 14 min.", "r²SCAN+SOC single point with band energies (68 atoms, 8 k-points, bands at 11 k-points): 3.2 h on 16 vCPUs (AMD EPYC).", "Together these used 69 vCPU-hours."]}}